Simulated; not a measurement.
{"formula": "La6InSb2Te3", "space_group": "C2/m", "property": "relaxed structure and formation energy", "method": {"name": "r²SCAN+rVV10", "program": "dft"}, "notes": ["A learned potential took the relaxation's first steps, and DFT finished it. No distortion of lower symmetry was looked for, except any that an order of spins or orbitals brings, so the crystal may be unstable against one.", "The values with spin–orbit coupling rest on a further run, with no atom moved. All the others leave it out.", "The hull is built from a list of measured and predicted phases of these elements, in the same method. Most of those were relaxed by a learned potential and then loosely by DFT, which in a few left the potential's cell as it was.", "The states at the Fermi level are averaged over about 0.1 eV.", "A label such as La1 counts that element's sites, in the structure's order.", "Our list of phases has no other structure of this formula, so none was compared."], "structure": {"cell": {"a": 20.092, "b": 4.561, "c": 9.288, "beta": 103.29}, "sites": [["La", "4i", 0.164, 0, 0.0873], ["La", "4i", 0.1686, 0, 0.5782], ["La", "4i", 0.4987, 0, 0.7528], ["In", "2a", 0, 0, 0], ["Sb", "4i", 0.3328, 0, 0.6652], ["Te", "2c", 0, 0, 0.5], ["Te", "4i", 0.3318, 0, 0.1672]], "relaxed_in": "r²SCAN+rVV10", "before_relaxation": {"source": "a calculated one from the Alexandria database", "space_group": "C2/m", "cell": {"a": 20.127, "b": 4.574, "c": 9.306, "beta": 103.15}, "sites": [["La", "4i", 0.1653, 0, 0.0875], ["La", "4i", 0.1687, 0, 0.5787], ["La", "4i", 0.4986, 0, 0.7508], ["In", "2a", 0, 0, 0], ["Sb", "4i", 0.333, 0, 0.6656], ["Te", "2c", 0, 0, 0.5], ["Te", "4i", 0.3325, 0, 0.1672]]}}, "values": {"formation_energy_eV_per_atom": -1.537, "energy_above_hull_meV_per_atom": 32, "cohesive_energy_eV_per_atom": 4.96, "band_gap_eV": 0.0, "states_at_fermi_level_per_eV_per_atom": 0.38, "unenhanced_sommerfeld_coefficient_mJ_per_K2_per_mol_of_atoms": 0.9, "density_g_per_cm3": 6.31, "volume_Å3_per_atom": 34.51, "magnetic_order": "none", "formation_energy_with_spin_orbit_eV_per_atom": -1.538, "band_gap_with_spin_orbit_eV": 0.0, "states_at_fermi_level_with_spin_orbit_per_eV_per_atom": 0.38, "dimensions_of_bonding": 3, "is_polar": false, "nearest_neighbours_Å": {"La–In": 3.21, "La–Sb": 3.21, "La–Te": 3.28}, "neighbours": {"La1": "1 In at 3.21 Å, 2 Sb at 3.23 Å and 3 Te (1 at 3.28 and 2 at 3.30 Å)", "La2": "3 Sb at 3.21 Å and 3 Te (2 at 3.29 and 1 at 3.30 Å)", "La3": "2 In at 3.23 Å, 1 Sb at 3.24 Å and 3 Te (2 at 3.28 and 1 at 3.31 Å)", "In": "6 La (2 at 3.21 and 4 at 3.23 Å) [octahedron]", "Sb": "6 La (3 at 3.21, 2 at 3.23 and 1 at 3.24 Å) [octahedron]", "Te1 and Te2": "6 La at 3.28 to 3.31 Å [TeLa₆ octahedron]"}, "lowest_mixture_of_other_formulas": [{"formula": "La3SbTe2", "space_group": "Immm", "share_of_atoms": 0.5, "formation_energy_eV_per_atom": -1.768, "structure_is_from": "Alexandria"}, {"formula": "La2SbTe", "space_group": "R-3m", "share_of_atoms": 0.333, "formation_energy_eV_per_atom": -1.725, "structure_is_by_analogy": true}, {"formula": "LaIn", "space_group": "I4/mmm", "share_of_atoms": 0.167, "formation_energy_eV_per_atom": -0.664, "structure_is_from": "our own calculations"}], "energy_above_that_mixture_meV_per_atom": 32}, "notes_on_the_results": {"notes": ["Through its 3 Te, each La shares edges with 3 La, and corners with 9 La (La–Te–La 87 to 180°). That count leaves out In and Sb.", "The formation energy is relative to double hcp La, fcc In, rhombohedral Sb and trigonal Te.", "No lower state came from starting with parallel spins."], "on_the_method": {"known_error": "On compounds with a large volume per atom in our tests, it missed measured formation enthalpies by 0.06 eV per atom and volumes by 1.7% on average. Its competing phases and elements may have used any of our builds. Put on one zero, their energies agreed within 0.13 meV per atom in nine of ten, but about one magnetic run in fifty ended in another state."}}, "run_times": {"relaxation_and_ground_state": ["The learned potential PET-MAD, first guess at the structure, which DFT may not use (12 atoms): 16 s on 4 vCPUs (AMD EPYC).", "r²SCAN+rVV10 single point (12 atoms, 25 k-points, spin-polarised): 36 s on 4 vCPUs (AMD EPYC).", "r²SCAN+rVV10 single point, 4 runs (12 atoms): from 10 s (96 k-points, light settings) to 17 s (96 k-points, spin-polarised, light settings) on 16 vCPUs (AMD EPYC), summing to 57 s.", "r²SCAN+rVV10 relaxation (12 atoms, 96 k-points, 5 steps): 18 s on 16 vCPUs (AMD EPYC).", "r²SCAN+rVV10 single point with band energies (12 atoms, 135 k-points, bands at 196 k-points): 32 s on 16 vCPUs (AMD EPYC).", "r²SCAN+rVV10 single point with density of states (12 atoms, 64 k-points, 512-point k-mesh for the density of states): 12 s on 16 vCPUs (AMD EPYC).", "r²SCAN+rVV10+SOC single point with density of states (12 atoms, 64 k-points, 512-point k-mesh for the density of states): 83 s on 16 vCPUs (AMD EPYC).", "Together these used 57 vCPU-minutes."]}}